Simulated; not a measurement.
{"formula": "LaRhIn5", "space_group": "P4/mmm", "property": "electron–phonon coupling and superconductivity", "method": {"name": "Harmonic phonons and their coupling to the electrons by linear response in r²SCAN, without spin–orbit coupling, and then the isotropic Eliashberg equations, with an assumed μ* of 0.13, the conventional value (arXiv:cond-mat/9604124), which we take at the phonons' root mean square energy", "program": "dft", "known_error": "In our tests on 39 superconductors it gave 0.3 to 5.5 times the measured transition temperature, and typically 1.3 times, on 20 its λ was typically 1.5 times the value inferred from experiment, and a few metals that hardly superconduct, or don't, got transitions of up to 12 K."}, "notes": ["The mesh of phonons stands for a supercell 12 Å wide. The electrons' smearing of 0.4 eV, with which the phonons were calculated, can hide a weak charge-density wave. For the sums over the Fermi surface, the phonons and their coupling were interpolated onto a much denser mesh.", "With an eighth of the points on the mesh for the Fermi surface, λ comes out within 1%. The full mesh's density of states is within 3% of the converged one. The phonons' own mesh wasn't refined. At q = (0, 0, 0.5), q = (0.5, 0, 0.5) and q = (0.5, 0.5, 0.5) in the reciprocal axes of the cell that is given, where a distortion would double the primitive cell, the phonons are merely interpolated, so an instability there could be missed.", "A transition temperature of zero means that none was found down to 0.1 K."], "values": {"electron_phonon_coupling_lambda": 0.26, "lambda_by_the_element_that_moves": {"La": 0.04, "Rh": 0.03, "In": 0.2}, "three_lowest_branches_share_of_lambda_percent": 22, "most_strongly_coupled_share_of_the_zone_that_gives_half_of_lambda_percent": 47, "superconducting_temperature_K": 0.0, "superconducting_temperature_at_other_mu_star_K": {"0.10": 0, "0.16": 0}, "superconducting_temperature_anisotropic_K": 0.0, "sommerfeld_coefficient_with_phonon_enhancement_mJ_per_K2_per_mol_of_formula_units": 6.6, "states_of_both_spins_at_fermi_level_per_eV_per_atom": 0.32, "plasma_energy_eV": 4.7, "root_mean_square_fermi_speed_1e6_m_per_s": 0.81, "coupling_weighted_logarithmic_mean_phonon_energy_meV": 11, "coupling_weighted_root_mean_square_phonon_energy_meV": 13, "lambda_times_mean_square_phonon_energy_meV2": 45, "phonon_energy_below_which_half_of_lambda_lies_meV": 12, "highest_phonon_energy_meV": 23}, "measured": ["The measured Sommerfeld coefficient is 5.7 mJ/K² per mole of formula units, from the heat capacity (Hegger et al., Physical Review Letters, 2000).", "A measured coefficient includes the enhancement of the electrons' mass by phonons and by spin fluctuations.", "Measured: Sommerfeld coefficient 0.814 mJ/(K² mol of atoms) (from the heat capacity)."], "structure": {"cell": {"a": 4.704, "c": 7.646}, "sites": [["La", "1a", 0, 0, 0], ["Rh", "1b", 0, 0, 0.5], ["In", "1c", 0.5, 0.5, 0], ["In", "4i", 0, 0.5, 0.3084]], "relaxed_in": "r²SCAN", "starting_structure": "a calculated one from the Materials Project"}, "ground_state": {"method": "r²SCAN", "program": "dft", "energy_above_hull_meV_per_atom": 0, "magnetic_order": "none"}, "run_times": {"this_property": ["r²SCAN single point, 2 runs (7 atoms): 6 s (75 k-points) and 11 s (512 k-points) on 4 vCPUs (AMD EPYC).", "r²SCAN relaxation (7 atoms, 216 k-points, 3 steps): 12 s on 4 vCPUs (AMD EPYC).", "r²SCAN DFPT electron–phonon coupling with its ground state, Boltzmann resistivity and Eliashberg equations (7 atoms, 216 k-points, 8-point q-mesh, 4,096-point fine k- and q-mesh): 28 min on 60 vCPUs (Intel Xeon).", "Together these used 28 vCPU-hours."]}}